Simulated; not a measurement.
{"formula": "Sr2YWO6", "space_group": "C2/m", "property": "refractive index and optical absorption", "method": {"name": "r²SCAN+U by independent particles, moved to HSE06's gap, without excitons, local fields, phonons or spin–orbit coupling", "program": "dft", "known_error": "We have no test on magnets, and in our tests on 54 other crystals with direct gaps over 1.2 eV, it missed the refractive index measured below the gap by 3% on average."}, "notes": ["Those differ slightly, which adds to the error of any difference between the runs, and can by itself fail a check.", "In a magnet one shift for all transitions is crude, and those within an ion's own shell, which colour many such crystals, are missing. If p, d or f levels of W form a band edge, spin–orbit coupling mixes them, which can brighten a weak or forbidden transition, though not one that parity forbids, and can shrink the spread between polarisations.", "Spin–orbit coupling, which is left out, may change the gap and this spectrum.", "The onsets share the error of HSE06's gap. In our one test on a magnet of a 4d or 5d metal HSE06's gap was about 2 eV wider than the measured one, and in 44 magnetic insulators of 3d metals it missed by 0.7 eV on average.", "The remaining notes are on the crystal's structure and ground state.", "The gap in r²SCAN+U may be too narrow, but a U on Mo or W can also open a gap in a crystal that is really a metal.", "The magnetic orders were compared without spin–orbit coupling, which is strong on W, and can change which is lowest.", "r²SCAN+U can choose the wrong magnetic order, or give one to a crystal that really has none.", "A U can give moments to a compound with one d electron that really has none, as it does the metal SrVO₃, and VO₂, whose ions really pair."], "caution": "Some of these results are doubtful; see the notes after them.", "structure": {"cell": {"a": 9.971, "b": 5.873, "c": 5.891, "beta": 125.62}, "sites": [["Sr", "4i", 0.2477, 0, 0.7315], ["Y", "2a", 0, 0, 0], ["W", "2d", 0, 0.5, 0.5], ["O", "4i", 0.2721, 0, 0.1854], ["O", "8j", 0.0491, 0.2604, 0.3126]], "relaxed_in": "r²SCAN+U (U = 3 eV on W)", "starting_structure": "a calculated one from the Alexandria database"}, "values": {"refractive_index_at_long_wavelengths": 2.11, "electronic_permittivity": 4.45, "refractive_index_at_589_nm": 2.19, "refractive_index_at_589_nm_by_polarisation": {"at 11° from a": 2.15, "at 17° from b": 2.2, "at 31° from c": 2.22}, "birefringence_at_long_wavelengths": 0.035, "birefringence_at_589_nm": 0.068, "abbe_number": null, "onset_of_direct_absorption_at_1_per_μm_eV": 2.78, "onset_above_band_gap_eV": 1.55, "onset_of_direct_absorption_at_10_per_μm_eV": 2.86, "direct_absorption_at_589_nm_per_μm": 0.29, "efficiency_of_an_ideal_solar_cell_0.5_μm_thick_by_direct_absorption_percent": 7.8}, "ground_state": {"method": "r²SCAN+U", "program": "dft", "energy_above_hull_meV_per_atom": 17, "magnetic_order": "antiferromagnetic"}, "notes_on_the_results": {"notes": ["Every transition is moved down by 0.07 eV, which makes the least direct gap 1.31 eV, as in HSE06. The band gap in HSE06 is 1.23 eV, and without phonons nothing is absorbed between the two.", "The transition across r²SCAN+U's least direct gap is forbidden or nearly so: its Kane energy 2|p|²/m is under 0.01 eV. The first transition at that point whose mean Kane energy is 1 eV or more lies 2.70 eV higher.", "Direct absorption that is under 1 per μm, but can still matter in a thick piece, begins at the least direct gap of 1.31 eV.", "Some polarisation reaches 1 per μm at 2.38 eV, but from 3.09 to 3.88 eV none does, and only at 4.00 eV do they all. The first polarisation lies at 34° from c and the last at 43° from a, 24° apart. In between, the strongest absorption falls back to 0.00 per μm, at 3.26 eV.", "Up to 8 eV, the mean ε₂, smoothed, has peaks of 1.4 at 2.9 eV and 3.8 at 4.9 eV.", "Light of 589 nm lies above the direct gap, so the index there is the real part of a complex one, which we haven't tested and which can change fast with the wavelength. The mean index rises by 0.0983 from 656 to 486 nm, for an Abbe number of 12.1, which doesn't count, since the crystal absorbs at or near those wavelengths.", "Sunlight (AM1.5G) offers 38.3 mA/cm² above the band gap of 1.23 eV, of which a film 500 nm thick on a mirror, with no reflection at its front, absorbs 9.4 by direct transitions. With only the radiative loss of a perfect absorber with that gap, a film's efficiency would be 7.8%.", "A weaker band lies below the main absorption, and the onset at 1 per μm may be either's.", "HSE06 can hold up moments and open a false gap in a compound of a 4d or 5d metal that is really a metal, as many ruthenates and molybdates are.", "The remaining notes are on the crystal's structure and ground state.", "The lowest calculated mixture of competing phases rests on the fitted energy of W, with which that metal's compounds are usually off by 0.1 eV for each of its atoms, and seldom by over 0.3. Alloys and other metal-rich compounds of W are left out in r²SCAN+U, and one of them might lower the mixture."]}, "run_times": {"this_property": ["HSE06 single point with band energies (20 atoms, 24 k-points, bands at 5 k-points, spin-polarised): 76 s on 16 vCPUs (AMD EPYC).", "PBEsol+U single point, 2 runs (20 atoms, 8 k-points, spin-polarised): 11 s each on 4 vCPUs (AMD EPYC).", "PBEsol+U search for the lowest filling of the orbitals (20 atoms, 8 k-points, spin-polarised, light settings): 36 s on 4 vCPUs (AMD EPYC).", "HSE06 single point with band energies (20 atoms, 24 k-points, bands at 5 k-points, spin-polarised): 4.7 min on 16 vCPUs (AMD EPYC).", "r²SCAN+U single point with independent-particle optics, 2 runs (20 atoms, 175 k-points, spin-polarised): 1.9 min (1 k-point for the optics, 66 empty bands) and 26 min (101 empty bands) on 16 vCPUs (AMD EPYC).", "Together these used 9.0 vCPU-hours."]}}